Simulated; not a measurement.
{"formula": "Ag2O", "space_group": "Pn-3m", "property": "point defect", "of": {"defect": "Li on Ag's site"}, "method": {"name": "r²SCAN supercell at one k-point, searched from several starting structures in PBEsol, corrected for its size, and set against HSE06's band edges", "program": "VASP 6.6.1, with our DFT code for the band edges and the permittivity, and pydefect 0.10.1 for the correction", "known_error": "This sort of defect wasn't checked systematically, but donors' levels deeper than 0.1 eV were 0.4 eV from measured ones on average, and anion vacancies' 0.6 eV; formation energies were 0.5 eV off for Schottky and Frenkel pairs, nearly all in halides, and a like calculation of neutral oxygen vacancies was 0.8 eV off."}, "notes": ["Charges from +2 to −2 were calculated, in a supercell of 48 atoms whose images lie 9.5 Å apart. There, at one mean-value k-point, away from Γ, VASP relaxed 14 defect structures with PBEsol, and then, with r²SCAN, the best at each charge that the defect held. A relaxation stops, often at its first step in the second functional, once it is predicted to gain under 4 meV more in the first or 8 meV in the second, and that gain is counted. One that runs out of steps may have up to 50 meV left. The size correction (after Kumagai and Oba) uses a static permittivity of 6.9, from our DFT code's perturbation theory with r²SCAN. That functional gives this crystal a direct gap of only 0.24 eV, so the permittivity is a rough one, from a coarse k-mesh that avoids the points of high symmetry.", "An electron that might trap itself beside it wasn't sought. Only the nearest neighbours are listed, so longer bonds may be left out.", "The remaining notes are on the crystal's structure and ground state.", "r²SCAN puts Cu's and Ag's filled d levels too high, so such a compound's gap is typically 0.8 to 1.5 eV too narrow, and can close."], "caution": "Some of these results are doubtful; see the notes after them.", "values": {"host_band_gap_eV": 1.14, "stable_charges": [0], "transition_levels": [], "formation_energy_with_fermi_level_at_valence_band_top_eV": {"0": 0.47}, "formation_energy_with_fermi_level_in_mid_gap_eV": 0.47, "growth_for_these_energies": {"chemical_potentials_from_elements_at_0_K_eV": {"Li": -3.17, "Ag": -0.07}, "in_equilibrium_with": ["solid Ag₃O from the Materials Project", "solid LiAg₃O₂ from the Materials Project"]}}, "structure": {"origin_choice": 2, "cell": {"a": 4.757}, "sites": [["Ag", "4b", 0, 0, 0], ["O", "2a", 0.25, 0.25, 0.25]], "relaxed_in": "r²SCAN", "starting_structure": "a measured one from the Crystallography Open Database"}, "ground_state": {"method": "r²SCAN", "program": "our DFT code", "energy_above_hull_meV_per_atom": 0, "magnetic_order": "none"}, "notes_on_the_results": {"notes": ["Aligned by the mean electrostatic potential, HSE06's valence-band top lies 0.60 eV below r²SCAN's, and its conduction-band bottom 0.30 eV above r²SCAN's, whose gap is 0.24 eV with the supercell's settings. Unless it is said below, a deep level stays put while those edges move, so its depth changes by that edge's shift.", "The defect is neutral at every Fermi level, with no level in the gap.", "At a charge of 0, it has 2 O at 1.83 Å, where Ag had 2 O at 2.06 Å.", "By these energies the crystal can't form from O₂ at 1000 K and 1 bar (−1.10 eV for O), so the growth that needs the least of that gas is taken, whether or not it is the best."]}, "run_times": {"this_property": ["Our DFT code, r²SCAN single point (6 atoms, 5×5×5 k-mesh): 7 s on 4 vCPUs (Intel Xeon).", "Our DFT code, HSE06 single point (6 atoms, 128 k-points): 10 s on 16 vCPUs (AMD EPYC).", "Our DFT code, r²SCAN single point with band energies (6 atoms, 256 k-points, bands at 4 k-points): 9 s on 4 vCPUs (Intel Xeon).", "Our DFT code, r²SCAN DFPT permittivity and Born charges with their ground state (6 atoms, 5×5×5 k-mesh): 2.3 min on 4 vCPUs (Intel Xeon).", "Our DFT code, r²SCAN DFPT Γ-point phonons with their ground state (6 atoms, 5×5×5 k-mesh): 10 min on 4 vCPUs (Intel Xeon).", "pydefect, finite-size charge corrections, 12 runs: 2 to 4 s each on 4 vCPUs (Intel Xeon), summing to 30 s.", "Its runs, timed or not, include those on the perfect crystal, and any on an element, but not those behind its hull of competing phases."]}}